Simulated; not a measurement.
{"formula": "Y6AsTe3S2", "space_group": "C2/m", "property": "Bader charges", "method": {"name": "r²SCAN+rVV10, with Bader's analysis of the density", "program": "our DFT code", "known_error": "In our tests on over 100 crystals, our DFT code's and VASP's mean charges of an element differed by 0.01 e in the median, and by about 0.3 e at most, in perchlorates, where our DFT code's match a calculation with all the electrons."}, "notes": ["A Bader charge is not an oxidation state: in a salt it's usually smaller, and in an alloy it also counts how the atoms share the space.", "Our own script averages the atoms' charges, and gives any maximum of the density on a bond between two like atoms of a non-metal or metalloid to those atoms.", "Electrons between the atoms, as in an electride, count as an atom's unless the density has a maximum there.", "The values leave out spin–orbit coupling."], "values": {"mean_charges_e": {"Y": 1.68, "As": -2.12, "Te": -1.44, "S": -1.82}, "mean_basin_volumes_Å3": {"Y": 16.3, "As": 32.9, "Te": 39.2, "S": 28.2}}, "structure": {"cell": {"a": 7.105, "b": 12.31, "c": 7.363, "beta": 108.79}, "sites": [["Y", "4i", 0.2688, 0, 0.7925], ["Y", "8j", 0.2385, 0.169, 0.2088], ["As", "2a", 0, 0, 0], ["Te", "2d", 0, 0.5, 0.5], ["Te", "4h", 0, 0.1652, 0.5], ["S", "4g", 0, 0.3331, 0]], "relaxed_in": "r²SCAN+rVV10", "starting_structure": "a calculated one from the Alexandria database"}, "ground_state": {"method": "r²SCAN+rVV10", "program": "our DFT code", "energy_above_hull_meV_per_atom": 31, "magnetic_order": "none"}, "run_times": {"this_property": ["Our DFT code, r²SCAN+rVV10 single point with Bader charges (12 atoms, 288 k-points): 23 s on 16 vCPUs (AMD EPYC)."]}}